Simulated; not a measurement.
{"formula": "C12H19NO4", "space_group": "P2_1", "property": "refractive index and optical absorption", "method": {"name": "r²SCAN+rVV10 by independent particles, moved to HSE06's gap, without excitons, local fields, phonons or spin–orbit coupling", "program": "dft", "known_error": "In our tests on three crystals of molecules or rare-gas atoms the refractive index was 6 to 9% too high, partly because their relaxed cells are denser than the measured ones."}, "notes": ["Local fields, which are strong in a molecule or a molecular ion, would lower the index most along its bonds, and can halve the birefringence, though they hardly changed a carbonate's.", "The onsets rest on HSE06's gap, which is too narrow in such crystals, and leave out excitons, which lower a real edge and so take back much of that error, or reverse it. In our two tests, that gap lay 0.3 and 0.4 eV above the measured edge of absorption.", "The remaining notes are on the crystal's structure and ground state.", "In a crystal of molecules, the gap in r²SCAN+rVV10 was typically 35 to 45% narrower than by G₀W₀ in our tests."], "values": {"refractive_index_at_long_wavelengths": 1.66, "electronic_permittivity": 2.76, "refractive_index_at_589_nm": 1.69, "refractive_index_at_589_nm_by_polarisation": {"at 35° from c": 1.59, "along b": 1.72, "at 47° from a": 1.74}, "birefringence_at_long_wavelengths": 0.136, "birefringence_at_589_nm": 0.152, "abbe_number": 36, "onset_of_direct_absorption_at_1_per_μm_eV": 5.43, "onset_above_band_gap_eV": 0.0, "onset_of_direct_absorption_at_10_per_μm_eV": 5.45, "direct_absorption_at_589_nm_per_μm": 0, "efficiency_of_an_ideal_solar_cell_0.5_μm_thick_by_direct_absorption_percent": 0.0}, "structure": {"cell": {"a": 9.327, "b": 5.974, "c": 10.759, "beta": 101.36}, "sites": [["C", "2a", -0.0008, 0, 0.2716], ["C", "2a", 0.0679, 0.657, 0.6454], ["C", "2a", 0.1674, 0.0459, 0.9164], ["C", "2a", 0.2717, 0.4529, 0.1914], ["C", "2a", 0.2995, 0.3109, 0.0794], ["C", "2a", 0.3081, 0.093, 0.5731], ["C", "2a", 0.373, 0.8838, 0.5692], ["C", "2a", 0.3839, 0.4361, 0.9944], ["C", "2a", 0.3828, 0.2604, 0.6493], ["C", "2a", 0.4162, 0.5073, 0.2779], ["C", "2a", 0.4798, 0.7178, 0.2769], ["C", "2a", 0.4902, 0.3413, 0.3564], ["H", "2a", 0.0076, 0.8157, 0.6404], ["H", "2a", 0.0602, 0.6915, 0.4631], ["H", "2a", 0.058, 0.0051, 0.8658], ["H", "2a", 0.0905, 0.1768, 0.0668], ["H", "2a", 0.1009, 0.3662, 0.9524], ["H", "2a", 0.1796, 0.6945, 0.6966], ["H", "2a", 0.149, 0.7148, 0.2078], ["H", "2a", 0.2135, 0.9015, 0.972], ["H", "2a", 0.2003, 0.1253, 0.5169], ["H", "2a", 0.2069, 0.3503, 0.2454], ["H", "2a", 0.2338, 0.0957, 0.8484], ["H", "2a", 0.3259, 0.5882, 0.9578], ["H", "2a", 0.3168, 0.7541, 0.5077], ["H", "2a", 0.3337, 0.4249, 0.6498], ["H", "2a", 0.3587, 0.1601, 0.1177], ["H", "2a", 0.4004, 0.3341, 0.9146], ["H", "2a", 0.42, 0.8472, 0.2178], ["H", "2a", 0.4398, 0.1784, 0.361], ["H", "2a", 0.4912, 0.4816, 0.0489], ["O", "2a", 0.0195, 0.5574, 0.8445], ["O", "2a", 0.066, 0.5688, 0.5246], ["O", "2a", 0.068, 0.8292, 0.3173], ["O", "2a", 0.1913, 0.6421, 0.1399], ["N", "2a", 0.1557, 0.2329, 0.0047]], "relaxed_in": "r²SCAN+rVV10", "starting_structure": "a measured one from the Crystallography Open Database"}, "ground_state": {"method": "r²SCAN+rVV10", "program": "dft", "energy_above_hull_meV_per_atom": 135, "magnetic_order": "none"}, "notes_on_the_results": {"notes": ["Every transition is moved up by 0.82 eV, which makes the least direct gap 5.43 eV, as in HSE06. That is also its band gap.", "The transition across r²SCAN+rVV10's least direct gap, at Γ, is allowed: its Kane energy 2|p|²/m is 1.04 eV, as a mean over polarisations.", "Some polarisation reaches 1 per μm at 5.43 eV, and at 5.58 eV all of them do, a spread of 0.15 eV. The first polarisation lies along b and the last at 29° from a, 90° apart.", "Up to 12 eV, the mean ε₂, smoothed by 0.1 eV, has peaks of 5.0 at 6.1 eV, 1.8 at 7.7 eV and 1.8 at 10.4 eV."]}, "run_times": {"this_property": ["HSE06 single point with band energies (72 atoms, 12 k-points, bands at 6 k-points): 30 s on 16 vCPUs (AMD EPYC).", "r²SCAN+rVV10 single point with independent-particle optics (72 atoms, 32 k-points, 16-point k-mesh for the optics, 252 bands, k·p interpolation between the k-points): 53 s on 16 vCPUs (Intel Xeon).", "r²SCAN+rVV10 single point with independent-particle optics (72 atoms, 32 k-points, 1 k-point for the optics, 109 empty bands): 44 s on 16 vCPUs (Intel Xeon).", "Together these used 34 vCPU-minutes."]}}